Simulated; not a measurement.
{"formula": "EuNi2V2O8", "space_group": "R-3", "property": "electric field gradients and quadrupole couplings", "method": {"name": "r²SCAN+U (U = 2.4 eV on Ni and 1 eV on V)", "program": "our DFT code", "known_error": "In our tests on 74 crystals, none a known magnet or with a U, 83 quadrupole couplings lay typically 10% from the measured ones, but small ones can be far off, and in four salts with nearly degenerate d orbitals Fe's Mössbauer splittings were mostly 1.6 to 3 times too large."}, "notes": ["The gradients are for atoms at rest. Vzz is the tensor's principal value of largest size. A coupling is the size of eQVzz/h, for the isotope's tabulated quadrupole moment Q (Stone, IAEA, INDC(NDS)-0833, 2021). A site's number counts its element's sites in the structure's order.", "Spin–orbit coupling is left out, which can move the gradients at and beside Eu. In our tests it moved some heavy elements' by next to nothing, and Bi's in Bi₂Se₃ by over half.", "The gradient at Ni is less sure than the known error says. In our repeats of gradients over 0.3 × 10²¹ V/m² that passed our other checks, our DFT code's and VASP's sizes differed by over a quarter at 17 of 48 sites of Ni and 12 of 44 of Ir, against 4% of all others.", "We haven't compared a gradient at Eu with measurement, so the known error doesn't cover it.", "The remaining notes are on the crystal's structure and ground state.", "r²SCAN can make the volume of a compound of divalent Eu 5% too small.", "r²SCAN puts europium's filled 4f states too high, so the real gap may be much wider than r²SCAN's.", "r²SCAN+U can choose the wrong magnetic order, or give one to a crystal that really has none."], "caution": "Some of these results are doubtful; see the notes after them.", "structure": {"cell": {"a": 4.989, "c": 21.195}, "sites": [["Eu", "3a", 0, 0, 0], ["Ni", "6c", 0, 0, 0.1711], ["V", "6c", 0, 0, 0.4196], ["O", "6c", 0, 0, 0.3414], ["O", "18f", 0.009, 0.3243, 0.1103]], "relaxed_in": "r²SCAN+U (U = 2.4 eV on Ni and 1 eV on V)", "starting_structure": "a calculated one from the Open Quantum Materials Database"}, "values": {"sites": {"Eu": {"Vzz_1e21_V_per_m2": -3.31, "asymmetry": 0.0, "isotope": "151Eu", "quadrupole_coupling_size_MHz": 72.3, "highest_NQR_line_MHz": 21.7}, "Ni": {"Vzz_1e21_V_per_m2": 0.28, "asymmetry": 0.0, "isotope": "61Ni", "quadrupole_coupling_size_MHz": 1.11, "highest_NQR_line_MHz": 0.556}, "V": {"Vzz_1e21_V_per_m2": -0.054, "asymmetry": 0.02, "Vzz_axis": "along c (towards a neighbouring O)", "isotope": "51V", "quadrupole_coupling_size_MHz": 0.067, "highest_NQR_line_MHz": 0.014}, "O1": {"Vzz_1e21_V_per_m2": 0.42, "asymmetry": 0.0, "isotope": "17O", "quadrupole_coupling_size_MHz": 0.259, "highest_NQR_line_MHz": 0.078}, "O2": {"Vzz_1e21_V_per_m2": -3.51, "asymmetry": 0.84, "isotope": "17O", "quadrupole_coupling_size_MHz": 2.17, "highest_NQR_line_MHz": 0.59}}}, "ground_state": {"method": "r²SCAN+U", "program": "our DFT code", "energy_above_hull_meV_per_atom": 56, "magnetic_order": "ferrimagnetic", "kind_of_order_is_decided_in_this_method": false}, "notes_on_the_results": {"notes": ["By Löwdin's projections, V's d orbitals hold 3.27 electrons, and dxy + dx²−y² − (dxz + dyz)/2 − dz² is −0.13, with z along the axis of Vzz. These counts move charge from anions to cations, so they compare only between sites with like neighbours, and to about 0.03 electron. A positive imbalance makes Vzz more positive, but uneven p orbitals, which aren't counted, often outweigh it.", "The gradients are those of the magnetic state, whose order, uneven filling of the orbitals or slight distortion can give a site a gradient or an asymmetry that the structure's symmetry forbids. Where it makes a site's atoms differ, the largest is given. Vzz runs from −0.054 to −0.036 at V and from +0.39 to +0.42 at O1. An NQR line leaves out the hyperfine field of that order, which would split it.", "Where the asymmetry is near 1, Vzz's sign and axis say little.", "The remaining notes are on the crystal's structure and ground state.", "The magnetic order is undecided, since the lowest states are too close to rank with confidence.", "The electrons with a U may settle in several states, and this is the lowest that a search found in this cell."]}, "run_times": {"this_property": ["Our DFT code, r²SCAN+U single point with electric field gradients (13 atoms, 256 k-points, spin-polarised): 2.4 min on 16 vCPUs (Intel Xeon).", "Our DFT code, r²SCAN+U single point (13 atoms, 256 k-points, spin-polarised): 4.1 min on 16 vCPUs (Intel Xeon).", "Together these used 1.7 vCPU-hours."]}}